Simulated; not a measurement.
{"formula": "CaScAu4", "space_group": "P4/mmm", "property": "plasma frequency and Fermi velocity", "method": {"name": "r²SCAN", "program": "The DFT code and BoltzTraP2 26.3.1", "known_error": "In our tests on 28 metals, its plasma frequencies missed the measured ones by 13% in the median and were mostly too high, most of all in the magnets Fe and FeSn, at 1.7 and 2.6 times the measured."}, "notes": ["BoltzTraP2 interpolated the bands from 165 irreducible k-points. The sums over the Fermi surface are at 300 K, without spin–orbit coupling. The plasma frequency is Drude's, unscreened. All electrons are taken to have one mean free path λ, which isn't calculated. Correlations that make electrons heavier are left out."], "values": {"plasma_frequency_eV": 4.73, "rms_fermi_velocity_1e5_m_per_s": 6.18, "resistivity_times_mean_free_path_1e-16_ohm_m2": 14.4, "lowest_plasma_frequency_eV": 4.49, "highest_plasma_frequency_eV": 5.17, "resistivity_times_mean_free_path_along_best_axis_1e-16_ohm_m2": 12.2, "resistivity_times_mean_free_path_along_worst_axis_1e-16_ohm_m2": 15.8}, "structure": {"cell": {"a": 3.627, "c": 8.978}, "sites": [["Ca", "1a", 0, 0, 0], ["Sc", "1d", 0.5, 0.5, 0.5], ["Au", "2g", 0, 0, 0.3424], ["Au", "2h", 0.5, 0.5, 0.1761]], "relaxed_in": "r²SCAN", "starting_structure": "a calculated one from the Alexandria database"}, "ground_state": {"method": "r²SCAN", "program": "dft", "energy_above_hull_meV_per_atom": 68, "magnetic_order": "none"}, "notes_on_the_results": {"notes": ["The plasma frequency is 4.49 eV in the ab plane and 5.17 along c, with a root mean square of 4.73. On their own k-mesh, these sums have 0.44 states per eV and atom at the Fermi level.", "The resistivity times λ is 15.8 × 10⁻¹⁶ Ω m² in the ab plane and 12.2 along c, with a harmonic mean of 14.4."]}, "run_times": {"this_property": ["r²SCAN single point with band energies, 2 runs (6 atoms, 384 k-points): 14 s (bands at 72 k-points) and 15 s (bands at 165 k-points) on 4 vCPUs (AMD EPYC).", "r²SCAN single point with band energies (6 atoms, 384 k-points, bands at 320 k-points): 8 s on 16 vCPUs (AMD EPYC).", "BoltzTraP2, band interpolation and Boltzmann transport, 2 runs (6 atoms, 3 bands): 7 s (72 irreducible k-points) and 7 s (165 irreducible k-points) on 4 vCPUs (AMD EPYC).", "Together these used 5.0 vCPU-minutes."]}}